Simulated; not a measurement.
{"title": "H* + H* → H₂(g), at neighbouring atoms of two dimers in one row (Si–H and Si–H) on Si(001)-2×1, with one Sb atom in the nearest like top site that isn't bonded to the site", "sort": "recombinative desorption", "process": "epitaxy on Si from the vapour, or its doping, pretreatment or contamination", "equation": "H* + H* → H₂(g)", "surface": "Si(001)-2×1, with one Sb atom in the nearest like top site that isn't bonded to the site: rows of dimers, eight to a cell. It is clean but for the reacting site. The site is neighbouring atoms of two dimers in one row (Si and Si), which each bear H. In the equation, * marks a group on the surface.", "series": [{"series": "recombinative desorption, as a guest atom changes (reaction: H* + H* → H₂(g); crystal: Si; face: (001)-2×1; cover of the other sites: none; at neighbouring atoms of two dimers in one row (Si–H and Si–H))", "what_changes": "a guest atom", "here": "with one Sb atom in the nearest like top site that isn't bonded to the site"}, {"series": "recombinative desorption, as the site changes (reaction: H* + H* → H₂(g); crystal: Si; face: (001)-2×1; cover of the other sites: none; a guest atom: with one Sb atom in the nearest like top site that isn't bonded to the site)", "what_changes": "the site", "here": "at neighbouring atoms of two dimers in one row (Si–H and Si–H)"}, {"series": "recombinative desorption, as the reaction changes (crystal: Si; face: (001)-2×1; cover of the other sites: none; site: neighbouring atoms of two dimers in one row; a guest atom: with one Sb atom in the nearest like top site that isn't bonded to the site)", "what_changes": "the reaction", "here": "H* + H* → H₂(g), at neighbouring atoms of two dimers in one row (Si–H and Si–H)"}, {"series": "recombinative desorption, as the cover of the other sites changes (reaction: H* + H* → H₂(g); crystal: Si; face: (001)-2×1; a guest atom: with one Sb atom in the nearest like top site that isn't bonded to the site; at neighbouring atoms of two dimers in one row (Si–H and Si–H))", "what_changes": "the cover of the other sites", "here": "none"}], "method": {"slab": "The slab has 7 atomic layers, and was built at the bulk's r²SCAN+rVV10 lattice constants. Its lowest two layers are held, as is the underside's ending of H. The top's reconstruction and cover were chosen, and weren't tested against others. For this record DFT relaxed all but the 64 held atoms of the slab's 146 (Si₁₁₁SbH₃₄), in a periodic cell of 15.37 by 15.37 Å at 90° (2.36 nm²) that is 25 Å high.", "dft": "Plane-wave PAW DFT in our DFT code, with a cutoff of 510 eV (around which the plane waves fade out), the single k-point (0.25, 0.25), Gaussian smearing of 0.02 eV and a dipole correction. Each gas is one molecule in a box, at the same cutoff. Structures were converged on r²SCAN+rVV10's own forces, to 0.03 eV/Å unless a doubt says otherwise, by our optimiser, in which a learned potential only chooses the next point. Each energy is then a single point with a search for lower electronic states, magnetic ones included. The values in HSE06-D3(BJ), rev-vdW-DF2 and RPBE are such single points on r²SCAN+rVV10's structures, and not those methods' own minima or saddles. RPBE has no dispersion term, so can put a state that dispersion binds, as it does a large adsorbed molecule, far too high.", "search": "Paths were searched with the potential PET-MAD (PET-MAD-S 1.6, learned from r²SCAN without spin), with D3(BJ) added. From 1 choice of reacting atoms it relaxed 97 poses with the bonds half made, tried to climb from 3 of them to saddles, and drove the bonds from 10 other starts, and found 13 paths, repeats included. One of the lowest paths was then tried in DFT. Each saddle has a negative curvature in DFT, and was followed down on both sides. A lower path, or another reaction altogether, may exist.", "zero_point_terms": "They are harmonic, from the vibrations of 9 atoms at and around the reacting bonds, with all the others held. Each is for r²SCAN+rVV10's own states, and needn't suit a method whose value is between others.", "warnings": "The optimiser's points go through the program's interface for dynamics, which can warn of a trajectory's energy whenever the search jumps to an unrelated structure. A real change of electronic state at a given structure shows against its single point, and is then listed as a doubt."}, "known_errors": ["This sort of step missed our check against measurements. Against 6 measured barriers to the desorption of H₂ from Si, Ge and diamond, and of HCl and HBr from Ge, with zero-point terms added and the lowest of our mechanisms for each, r²SCAN+rVV10 was off by 0.33 eV on average (15% of their mean size), and too high in 4. On the same structures the error was 0.34 eV (15%) in HSE06-D3(BJ), 0.43 eV (19%) in rev-vdW-DF2, 0.49 eV (21%) in RPBE. Of 8 differences over 0.3 eV between those cases, r²SCAN+rVV10 had the right sign in 8, and was off by 0.63 eV (39%) on average. Most of the references rest on desorption peaks with an assumed prefactor, and are uncertain by about 15%. The largest misses, on diamond, are each for one mechanism. ", "In 94 random steps of this kind, a second search with two to four times the tries found a path more than 0.1 eV lower, or one with no barrier, in 6, where barriers averaged 1.0 eV. Six slower ones hadn't ended, and neither search can find a mechanism that wasn't among its routes.", "On our structures, mostly of non-metals, VASP's single points repeated 133 of r²SCAN+rVV10's barriers to 0.008 eV on average (1% of their mean size), and 159 reaction energies to 0.012 eV (1%). A finer k-mesh moved such values by under 0.01 eV on average (under 1%), and by 0.17 eV at most.", "Energies are electronic ones, extrapolated to no smearing, with no zero-point, thermal or entropy terms and no spin–orbit coupling. They hold for this slab and coverage, and the slab's size wasn't varied for this case."], "doubts": ["Some of these results are doubtful; see the notes after them."], "reacting_bonds": {"site_and_mechanism": "the two groups join and leave", "bonds_to_form": ["H145–H146"], "bonds_to_break": ["Si11–H145", "Si15–H146"]}, "outcome": "One saddle was found on the path.", "values": [{"quantity": "barrier", "definition": "The energy of the saddle less that of the surface before the step.", "eV": {"r²SCAN+rVV10": 2.28, "HSE06-D3(BJ)": 2.25, "rev-vdW-DF2": 2.04, "RPBE": 2.08}, "agreement": "The slab's 3 methods with dispersion span 0.24 eV, or 11% of r²SCAN+rVV10's value.", "zero_point_term_to_add_eV": {"r²SCAN+rVV10": -0.1}}, {"quantity": "reverse barrier", "definition": "The energy of the saddle less that of the path's end.", "eV": {"r²SCAN+rVV10": 0.13, "HSE06-D3(BJ)": 0.13, "rev-vdW-DF2": 0.05, "RPBE": 0.14}, "agreement": "The slab's 3 methods with dispersion span 0.08 eV, or 62% of r²SCAN+rVV10's value.", "zero_point_term_to_add_eV": {"r²SCAN+rVV10": 0.04}}, {"quantity": "reaction energy", "definition": "The energy of the products apart less that of the surface before the step. It's negative where the step releases energy. The surface after is the lowest of 3 relaxed forms.", "eV": {"r²SCAN+rVV10": 2.03, "HSE06-D3(BJ)": 1.94, "rev-vdW-DF2": 1.58, "RPBE": 1.45}, "agreement": "The slab's 3 methods with dispersion agree on the sign, and span 0.45 eV, or 22% of r²SCAN+rVV10's value. RPBE, without dispersion, has the same sign as r²SCAN+rVV10.", "zero_point_term_to_add_eV": {"r²SCAN+rVV10": -0.17}}, {"quantity": "reaction energy before anything leaves", "definition": "The energy of the path's end less that of the surface before the step.", "eV": {"r²SCAN+rVV10": 2.15, "HSE06-D3(BJ)": 2.12, "rev-vdW-DF2": 1.99}, "zero_point_term_to_add_eV": {"r²SCAN+rVV10": -0.14}}, {"quantity": "desorption energy of what leaves", "definition": "The energy of the products apart less that of the path's end. It includes the surface's relaxation afterwards, and no barrier to it was searched for.", "eV": {"r²SCAN+rVV10": -0.13, "HSE06-D3(BJ)": -0.17, "RPBE": -0.5}, "zero_point_term_to_add_eV": {"r²SCAN+rVV10": -0.03}}], "rate_constants": {"about": "log₁₀ of rates in s⁻¹ over one saddle at one site, by harmonic transition-state theory. Each takes its method's energies, and r²SCAN+rVV10's quantum vibrations of the atoms that the zero-point terms cover, with those under 50 cm⁻¹ raised to that. The spread is that of the methods with dispersion. It isn't the whole error, since tunnelling, other paths, anharmonic motion and the other atoms' entropy are left out. None is given where a barrier is too low for the theory, or from a molecule that the method binds by under 3kT. They haven't been checked against measurements, and aren't rates of growth or etching.", "tables": [{"of": "From the surface before the step over the saddle.", "rates": [{"celsius": 400, "log10_per_second": {"r²SCAN+rVV10": -2.7, "HSE06-D3(BJ)": -2.4, "rev-vdW-DF2": -0.9, "RPBE": -1.2}, "spread_in_decades": 1.8}, {"celsius": 600, "log10_per_second": {"r²SCAN+rVV10": 1.2, "HSE06-D3(BJ)": 1.4, "rev-vdW-DF2": 2.6, "RPBE": 2.3}, "spread_in_decades": 1.4}, {"celsius": 800, "log10_per_second": {"r²SCAN+rVV10": 3.6, "HSE06-D3(BJ)": 3.8, "rev-vdW-DF2": 4.7, "RPBE": 4.5}, "spread_in_decades": 1.1}, {"celsius": 1000, "log10_per_second": {"r²SCAN+rVV10": 5.3, "HSE06-D3(BJ)": 5.4, "rev-vdW-DF2": 6.2, "RPBE": 6.1}, "spread_in_decades": 0.9}]}]}, "notes": ["HSE06-D3(BJ)'s values are less sure, since the program warned of the surface before the step, the saddle, the path's end and the surface after the step (dispersion reference change)."], "states": {"about": "All of these are r²SCAN+rVV10's, unless a key names another method. An atom's number is its place in the cell, and a bonded neighbour is any atom within about 1.3 times the sum of the covalent radii, which at a saddle can be a mere contact. Energies count from the surface before the step, with any arriving gas far away. An imaginary wavenumber is from DFT's curvature along a direction that the optimiser's model gave, so its size is a lower limit. Stiff vibrations are the harmonic ones above 1300 cm⁻¹, of the atoms around the reacting bonds alone. Bader's charges are left out where their basins were doubtful, and on a slab with covalent bonds between like atoms, where their signs can mislead. Löwdin's are on another scale, and are too positive by the electrons that their orbitals miss, as their mean shows. Atoms' moments are Hirshfeld's. A slab's gap and edges are those of the whole thin slab at its k-points, surface states and underside included, so they aren't the material's own. Those points omit Γ, so they can overstate even the slab's gap, and serve only to compare states. Where a molecule has no bound empty level, its LUMO is a state of its box. The dipole is the whole cell's, and is positive where its positive end is on top.", "in_order": [{"state": "the surface before the step", "is": "a minimum", "energy_eV": 0.0, "lengths_Å": {"H145–H146": 3.84, "Si11–H145": 1.49, "Si15–H146": 1.49}, "stiff_vibrations_per_cm": [2161, 2168], "bonded_neighbours_Å": {"Si11": "H145 1.49, Si27 2.34, Si23 2.35, Si12 2.40", "Si15": "H146 1.49, Si27 2.35, Si31 2.35, Si16 2.40", "H145": "Si11 1.49", "H146": "Si15 1.49"}, "loewdin_charges_e": {"Si11": 0.16, "Si15": 0.17, "H145": -0.04, "H146": -0.04, "mean of all atoms": 0.04}, "moments_muB": {"cell": 1.0, "Si8": 0.56, "Si16": 0.56, "Si12": -0.54}, "gap_eV": {"r²SCAN+rVV10": 0.63, "HSE06-D3(BJ)": 0.99}, "band_edges_from_the_vacuum_eV": {"r²SCAN+rVV10": {"highest_filled": -5.24, "lowest_empty": -4.61}, "HSE06-D3(BJ)": {"highest_filled": -5.39, "lowest_empty": -4.4}}, "dipole_e_Å": -0.18}, {"state": "the path's start", "is": "a minimum", "energy_eV": 0.0, "lengths_Å": {"H145–H146": 3.84, "Si11–H145": 1.49, "Si15–H146": 1.49}}, {"state": "the saddle", "is": "a saddle", "energy_eV": 2.28, "lengths_Å": {"H145–H146": 0.81, "Si11–H145": 2.22, "Si15–H146": 2.21}, "angles_deg": {"Si11–H145–H146": 131, "Si15–H146–H145": 131}, "imaginary_wavenumber_per_cm": 342, "stiff_vibrations_per_cm": [2968], "bonded_neighbours_Å": {"Si11": "Si27 2.32, Si23 2.35, Si12 2.36", "Si15": "Si27 2.32, Si31 2.36, Si16 2.37", "H145": "H146 0.81", "H146": "H145 0.81"}, "loewdin_charges_e": {"Si11": 0.02, "Si15": 0.05, "H145": 0.02, "H146": 0.02, "mean of all atoms": 0.04}, "moments_muB": {"cell": 1.0, "Si8": 0.56, "Si16": 0.52, "Si12": -0.49, "Si15": -0.2}, "gap_eV": {"r²SCAN+rVV10": 0.58, "HSE06-D3(BJ)": 0.91}, "dipole_e_Å": -0.19}, {"state": "the path's end", "is": "a minimum", "energy_eV": 2.15, "lengths_Å": {"H145–H146": 0.74, "Si11–H145": 3.4, "Si15–H146": 3.48}, "stiff_vibrations_per_cm": [4385], "bonded_neighbours_Å": {"Si11": "Si12 2.32, Si27 2.32, Si23 2.33", "Si15": "Si27 2.32, Si16 2.33, Si31 2.33", "H145": "H146 0.74", "H146": "H145 0.74"}, "loewdin_charges_e": {"Si11": 0.02, "Si15": 0.04, "H145": 0.03, "H146": 0.04, "mean of all atoms": 0.04}, "moments_muB": {"cell": 1.0, "Si8": 0.56, "Si16": 0.47, "Si15": -0.46, "Si11": 0.45}, "gap_eV": {"r²SCAN+rVV10": 0.55, "HSE06-D3(BJ)": 0.89}, "dipole_e_Å": -0.2}, {"state": "the surface after the step", "is": "a minimum", "bonded_neighbours_Å": {"Si11": "Si27 2.31, Si12 2.32, Si23 2.32", "Si15": "Si16 2.35, Si27 2.38, Si31 2.38"}, "loewdin_charges_e": {"Si11": 0.23, "Si15": -0.12, "mean of all atoms": 0.04}, "moments_muB": {"cell": 1.0, "Si8": 0.58}, "gap_eV": {"r²SCAN+rVV10": 0.49, "HSE06-D3(BJ)": 0.82}, "band_edges_from_the_vacuum_eV": {"r²SCAN+rVV10": {"highest_filled": -5.18, "lowest_empty": -4.69}, "HSE06-D3(BJ)": {"highest_filled": -5.31, "lowest_empty": -4.49}}, "dipole_e_Å": -0.27}, {"state": "the leaving gas", "is": "a molecule of H₂", "lengths_Å": {"H145–H146": 0.74}, "stiff_vibrations_per_cm": [4428], "bonded_neighbours_Å": {"H145": "H146 0.74", "H146": "H145 0.74"}, "loewdin_charges_e": {"H145": 0.04, "H146": 0.04, "mean of all atoms": 0.04}, "homo_lumo_gap_eV": {"r²SCAN+rVV10": 10.91, "HSE06-D3(BJ)": 11.49}}]}, "structures": {"about": "Positions in Å of the reacting groups and the atoms that hold them, with the vacuum along +z. The slab is periodic in its plane, so two bonded atoms may be printed a cell apart. The minima and saddles are r²SCAN+rVV10's.", "the path's start": "Si11 8.37 7.71 14.97; Si12 10.77 7.69 14.92; Si15 8.36 11.55 14.99; Si16 10.76 11.52 14.95; Si23 7.78 5.78 13.76; Si27 7.78 9.63 13.77; Si31 7.80 13.49 13.80; H145 7.85 7.69 16.37; H146 7.85 11.53 16.39", "the saddle": "Si11 8.39 7.77 14.93; Si12 10.75 7.70 14.88; Si15 8.38 11.49 14.92; Si16 10.75 11.52 14.92; Si23 7.78 5.79 13.80; Si27 7.76 9.62 13.69; Si31 7.79 13.49 13.83; H145 8.13 9.23 16.58; H146 8.13 10.04 16.58", "the path's end": "Si11 8.42 7.69 14.87; Si12 10.74 7.68 14.87; Si15 8.41 11.57 14.89; Si16 10.73 11.54 14.92; Si23 7.78 5.74 13.75; Si27 7.76 9.63 13.79; Si31 7.80 13.54 13.79; H145 7.09 9.19 17.61; H146 7.02 9.93 17.63"}, "notes_on_the_results": {"doubts": ["In at least one state a bare dimer is flat, with opposed spins, where the clean face's are buckled. ", "The products apart lie below the path's end, so the surface or the molecule has rearranged, and the desorption energy is no plain binding energy."]}, "run_times": ["relaxations with the learned potential PET-MAD and D3(BJ) (146 atoms): 79 s on 8 vCPUs (Intel Xeon).", "r²SCAN+rVV10 relaxation in our DFT code, with the learned potential PET-MAD choosing the steps, 7 runs (144 to 146 atoms): 379 to 1,010 s each on 16 vCPUs (AMD EPYC).", "r²SCAN+rVV10 single point in our DFT code, with a search for lower electronic states, 10 runs (144 to 146 atoms): 183 to 505 s each on 16 vCPUs (AMD EPYC, Intel Xeon).", "search for the step's paths with the learned potential PET-MAD and D3(BJ) (146 atoms): 1,156 s on 16 vCPUs (AMD EPYC).", "r²SCAN+rVV10 search for saddles and their ends in our DFT code, with the learned potential PET-MAD choosing the steps (146 atoms): 2,145 s on 16 vCPUs (AMD EPYC).", "r²SCAN+rVV10 relaxation of a molecule in our DFT code, with the learned potential PET-MAD choosing the steps (2 atoms): 26 s on 8 vCPUs (AMD EPYC).", "r²SCAN+rVV10 single point of a molecule in our DFT code, with a search for lower electronic states (2 atoms): 30 s on 8 vCPUs (AMD EPYC).", "rev-vdW-DF2 single point of a molecule in our DFT code, with a search for lower electronic states (2 atoms): 8 s on 8 vCPUs (AMD EPYC).", "RPBE single point of a molecule in our DFT code, with a search for lower electronic states (2 atoms): 5 s on 8 vCPUs (AMD EPYC).", "HSE06-D3(BJ) single point of a molecule in our DFT code, with a search for lower electronic states (2 atoms): 8 s on 8 vCPUs (AMD EPYC).", "rev-vdW-DF2 single point in our DFT code, with a search for lower electronic states (146 atoms): 225 s on 16 vCPUs (AMD EPYC).", "RPBE single point in our DFT code, with a search for lower electronic states (146 atoms): 171 s on 16 vCPUs (AMD EPYC).", "HSE06-D3(BJ) single point in our DFT code, with a search for lower electronic states (146 atoms): 26 s on one H200.", "rev-vdW-DF2 single points on 3 structures in our DFT code, with a search for lower electronic states (146 atoms): 910 s on 16 vCPUs (AMD EPYC).", "RPBE single points on 3 structures in our DFT code, with a search for lower electronic states (146 atoms): 625 s on 16 vCPUs (AMD EPYC).", "HSE06-D3(BJ) single points on 3 structures in our DFT code, with a search for lower electronic states (146 atoms): 63 s on one H200.", "r²SCAN+rVV10 force constants by finite differences in our DFT code, 4 runs (144 to 146 atoms): 1,364 to 3,342 s each on 16 vCPUs (AMD EPYC).", "r²SCAN+rVV10 force constants by finite differences in our DFT code (2 atoms): 20 s on 8 vCPUs (AMD EPYC)."]}